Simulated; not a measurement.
{"formula": "Ba2NpCmO6", "space_group": "C2/m", "property": "electric field gradients and quadrupole couplings", "method": {"name": "r²SCAN+U (U = 1 eV on Np)", "program": "dft", "known_error": "In our tests on 74 crystals, none a known magnet or with a U, 83 quadrupole couplings lay typically 10% from the measured ones, but small ones can be far off, and in four salts with nearly degenerate d orbitals Fe's Mössbauer splittings were mostly 1.6 to 3 times too large."}, "notes": ["The gradients are for atoms at rest. Vzz is the tensor's principal value of largest size. A coupling is the size of eQVzz/h, for the isotope's tabulated quadrupole moment Q (Stone, IAEA, INDC(NDS)-0833, 2021). A site's number counts its element's sites in the structure's order.", "Spin–orbit coupling is left out, which can move the gradients at and beside Np and Cm. In our tests it moved some heavy elements' by next to nothing, and Bi's in Bi₂Se₃ by over half.", "The gradients are those of the magnetic state, whose order, uneven filling of the orbitals or slight distortion can give a site a gradient or an asymmetry that the structure's symmetry forbids. Where it makes a site's atoms differ, the largest is given. An NQR line leaves out the hyperfine field of that order, which would split it.", "The remaining notes are on the crystal's structure and ground state.", "Nearly all the compounds of Cm from which the hull is built are copies of like elements' compounds, so a missing competing phase is likelier than usual.", "The ground state's moments on neptunium are the spins alone, without the orbital moments that spin–orbit coupling brings. The real moments on neptunium, and their order, may be quite different, or they may vanish.", "With spin–orbit coupling a gap in r²SCAN+U is usually too narrow, so it needn't be nearer the real one than the gap without.", "r²SCAN+U can choose the wrong magnetic order, or give one to a crystal that really has none."], "caution": "The crystal's structure or ground state is in some doubt; see the notes after the results.", "values": {"sites": {"Ba": {"Vzz_1e21_V_per_m2": -7.6, "asymmetry": 0.65, "isotope": "137Ba", "quadrupole_coupling_size_MHz": 43.4, "highest_NQR_line_MHz": 23.2}, "Np": {"Vzz_1e21_V_per_m2": null}, "Cm": {"Vzz_1e21_V_per_m2": null}, "O1": {"Vzz_1e21_V_per_m2": -0.83, "asymmetry": 0.41, "Vzz_axis": "at 75° to its shortest bond (to Np)", "isotope": "17O", "quadrupole_coupling_size_MHz": 0.512, "highest_NQR_line_MHz": 0.149}, "O2": {"Vzz_1e21_V_per_m2": -0.39, "asymmetry": 0.6, "Vzz_axis": "at 84° to its shortest bond (to Np)", "isotope": "17O", "quadrupole_coupling_size_MHz": 0.241, "highest_NQR_line_MHz": 0.068}}}, "structure": {"cell": {"a": 10.749, "b": 6.192, "c": 6.268, "beta": 125.58}, "sites": [["Ba", "4i", 0.2494, 0, 0.7394], ["Np", "2a", 0, 0, 0], ["Cm", "2d", 0, 0.5, 0.5], ["O", "4i", 0.2387, 0, 0.1579], ["O", "8j", 0.0472, 0.2409, 0.2875]], "relaxed_in": "r²SCAN+U (U = 1 eV on Np)", "starting_structure": "a guess, made by putting other elements into another crystal's structure, with its cell estimated from like compounds, by learned potentials and a fit to DFT's volumes"}, "ground_state": {"method": "r²SCAN+U", "program": "dft", "energy_above_hull_meV_per_atom": 0, "magnetic_order": "ferromagnetic"}, "notes_on_the_results": {"notes": ["In 10²¹ V/m², Vzz comes out as −6.51 (asymmetry 0.71) at Np and −11.3 (asymmetry 0.06) at Cm. That isn't given as a value, since the f shell may be partly filled, and this calculation can't be relied on for which of its orbitals are filled.", "By Löwdin's projections, O1's p orbital along the axis of Vzz holds 1.64 electrons, and the two across it 1.61 each on average; O2's p orbital along the axis of Vzz holds 1.65 electrons, and the two across it 1.61 each on average. These counts move charge from anions to cations, so they compare only between sites with like neighbours, and to about 0.03 electron. In our tests an imbalance of under 0.2 electron followed the gradient poorly.", "The remaining notes are on the crystal's structure and ground state.", "The crystal's relaxation began in space group Fm-3m with 10 atoms in the primitive cell, and didn't keep that symmetry.", "The electrons with a U may settle in several states, and this is the lowest that a search found in this cell. An order of f orbitals can distort a crystal far more here than it really does."]}, "run_times": {"this_property": ["r²SCAN+U single point with electric field gradients (40 atoms, 128 k-points, spin-polarised): 6.9 min on 16 vCPUs (Intel Xeon).", "r²SCAN+U single point (40 atoms, 128 k-points, spin-polarised): 3.2 min on 16 vCPUs (AMD EPYC).", "Together these used 2.7 vCPU-hours."]}}